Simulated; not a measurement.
{"formula": "BiScO3", "space_group": "R3c", "property": "lattice thermal conductivity", "of": {"temperature_K": 300}, "method": {"name": "the phonons' Boltzmann equation with three-phonon, four-phonon and isotope scattering, and wave-like tunnelling between branches, on forces from r²SCAN", "program": "The DFT code, phono3py 4.13 and FourPhonon 1.3, with our own scripts for the force constants", "known_error": "In our test of r²SCAN near 300 K on 7 crystals with such strongly damped phonons, it was typically a factor of 1.4 from the measured value, and mostly too low."}, "notes": ["The crystal is taken as perfectly ordered, and any mixing of its elements on one kind of site, as in a solid solution, would usually lower the conductivity, and greatly if their masses differ widely.", "The conductivity is a mean over directions, for the perfect lattice as it is at 0 K, whether or not that survives to this temperature.", "The force constants were fitted to the forces in 142 randomly displaced supercells, with Born charges found by perturbation theory with r²SCAN.", "The strongest bonds set the cubic forces' share, which says little of a loosely held atom.", "The carriers' medians are weighted by the heat that each mode carries, and that of the free path needn't be the product of the other two. These medians follow whichever modes still carry the heat, so more scattering can raise them.", "Branches are counted from the lowest at each wavevector.", "The phonons' mesh has 729 wavevectors, and a listed mode's share of the heat is that of all its equivalent wavevectors together. The modes nearest Γ also stand for the longer waves that the mesh misses, so their shares, and those of the lowest frequencies, depend on the mesh. The four-phonon rates are sampled at random, so the lifetime and share of a mode that is scattered mostly that way can be far off.", "Tunnelling between branches is in the conductivity, and is left out of the shares of the heat and of the medians.", "Wavevectors q are in the reciprocal axes of the conventional cell.", "The vibrations are calculated without spin–orbit coupling, which can shift them with such heavy atoms.", "The remaining notes are on the crystal's structure and ground state.", "With spin–orbit coupling a gap in r²SCAN is usually too narrow, so it needn't be nearer the real one than the gap without."], "caution": "Some of these results are doubtful; see the notes after them.", "structure": {"cell": {"a": 5.756, "c": 14.423}, "sites": [["Bi", "6a", 0, 0, 0], ["Sc", "6a", 0, 0, 0.2148], ["O", "18b", 0.1013, 0.359, 0.2772]], "relaxed_in": "r²SCAN", "starting_structure": "a calculated one from the Materials Project"}, "values": {"conductivity_W_per_m_K": 3.2, "conductivity_by_axis_W_per_m_K": {"a": 3.2, "b": 3.2, "c": 3.4}, "isotopically_pure_conductivity_W_per_m_K": 3.2, "conductivity_in_100_nm_grains_W_per_m_K": 2.4, "conductivity_by_axis_within_one_100_nm_grain_W_per_m_K": {"a": 2.4, "b": 2.4, "c": 2.3}, "frequency_below_which_heat_is_carried_in_100_nm_grains_cm-1": {"50%": 54, "90%": 245}, "percent_of_heat_by_the_lowest_three_branches_in_100_nm_grains": 67, "lattice_thermal_diffusivity_mm2_per_s": 1.3, "isochoric_heat_capacity_MJ_per_m3_K": 2.46, "heat_carriers": {"median_free_path_nm": 33, "median_speed_km_per_s": 2.3, "median_lifetime_ps": 13, "percent_of_heat_capacity_that_carries_half_the_heat": 0.61}, "frequency_below_which_heat_is_carried_cm-1": {"50%": 45, "90%": 209}, "percent_of_heat_by_frequency_cm-1": {"0 to 50": 53, "50 to 100": 32, "100 to 150": 1, "150 to 200": 4, "200 to 250": 4, "250 to 300": 3, "over 300": 4}, "percent_of_heat_by_branch": {"1": 21, "2": 32, "3": 25, "4": 1, "5": 4, "6": 4, "7 to 30": 14}, "modes_that_carry_the_most_heat": [{"branch": 3, "at": "q = (0, 0, 1/3)", "equivalent_wavevectors": 2, "frequency_cm-1": 35, "speed_km_per_s": 4.3, "lifetime_ps": 56, "percent_of_heat": 6.3}, {"branch": 2, "at": "q = (1/9, 0, 1/3)", "equivalent_wavevectors": 6, "frequency_cm-1": 30, "speed_km_per_s": 2.6, "lifetime_ps": 56, "percent_of_heat": 5.5}, {"branch": 2, "at": "q = (1/9, 0, 0)", "equivalent_wavevectors": 6, "frequency_cm-1": 20, "speed_km_per_s": 2.6, "lifetime_ps": 46, "percent_of_heat": 4.9}, {"branch": 2, "at": "q = (0, 1/9, 1/3)", "equivalent_wavevectors": 6, "frequency_cm-1": 30, "speed_km_per_s": 2.6, "lifetime_ps": 49, "percent_of_heat": 4.7}, {"branch": 3, "at": "q = (1/9, 0, 0)", "equivalent_wavevectors": 6, "frequency_cm-1": 37, "speed_km_per_s": 4.8, "lifetime_ps": 13, "percent_of_heat": 4.6}, {"branch": 1, "at": "q = (1/9, 0, 0)", "equivalent_wavevectors": 6, "frequency_cm-1": 19, "speed_km_per_s": 2.5, "lifetime_ps": 39, "percent_of_heat": 3.9}, {"branch": 3, "at": "q = (0, 1/9, 1/3)", "equivalent_wavevectors": 6, "frequency_cm-1": 51, "speed_km_per_s": 4.2, "lifetime_ps": 13, "percent_of_heat": 3.3}, {"branch": 3, "at": "q = (1/9, 0, 1/3)", "equivalent_wavevectors": 6, "frequency_cm-1": 52, "speed_km_per_s": 4.3, "lifetime_ps": 13, "percent_of_heat": 3.2}], "heat_capacity_weighted_anharmonic_linewidth_percent_of_frequency": 4.5, "cubic_forces_at_classical_thermal_displacements_percent_of_harmonic": 16, "four_phonon_percent_of_heat_carrying_phonons_scattering": 21, "tunnelling_percent_of_conductivity": 15}, "ground_state": {"method": "r²SCAN", "program": "dft", "energy_above_hull_meV_per_atom": 27, "magnetic_order": "none"}, "notes_on_the_results": {"notes": ["The conductivity would be 25% higher without four-phonon scattering, and unchanged in the relaxation-time approximation.", "Our own correction for the longest sound waves, which phono3py's mesh samples poorly, gives 14% of the conductivity.", "The grains' walls are taken to scatter every phonon. The conductivity in grains includes 0.50 W/(m K) of tunnelling, which was calculated again with the walls' scattering added to the modes' widths. The values by axis within one grain include tunnelling.", "Tunnelling isn't calculated again for the mean values without four-phonon scattering and with one isotope of each element, but is held at 0.50 W/(m K).", "By the fitted force constants, the lowest optical mode at Γ is 77 cm⁻¹, moving the atoms mostly perpendicular to c, with 90% of its kinetic energy on Bi; and the lowest mode of the waves that double the cell, at q = (1/2, 0, 1/2), is 54 cm⁻¹, with 79% of its kinetic energy on Bi and 14% on O. A mode can be low because its atoms are heavy, so these shares needn't show which atom is held most loosely.", "At 300 K its phonons are strongly damped. Heat then also shifts their frequencies, which is left out, and can change the value by a third or more.", "A separate calculation of its harmonic spectrum, by frozen waves, found no imaginary mode at its own wavevectors.", "The remaining notes are on the crystal's structure and ground state.", "Without spin–orbit coupling, a wide gap in r²SCAN of an oxide of Bi is typically within about 10% of the measured edge of absorption."]}, "run_times": {"this_property": ["Drawing of randomly displaced supercells: 2 s on 4 vCPUs (AMD EPYC).", "r²SCAN single point, 100 runs: from 12 s (30 atoms, 9 k-points) to 29 s (40 atoms, 12 k-points) on 4 vCPUs (AMD EPYC), summing to 33 min.", "r²SCAN single point, 46 runs (50 atoms): from 7 s to 13 s (both of those: 9 k-points) on 16 vCPUs (AMD EPYC), summing to 7.5 min.", "r²SCAN DFPT permittivity and Born charges with their ground state (10 atoms, 4×4×4 k-mesh, further k-points of its own for the field's response): 18 s on 4 vCPUs (AMD EPYC).", "phono3py and FourPhonon, phonon Boltzmann transport with three-phonon scattering and randomly sampled four-phonon processes, after a fit of force constants to given forces (10 atoms, 729 three-phonon q-points): 2.3 min on 16 vCPUs (Intel Xeon).", "Together these used 4.9 vCPU-hours."]}}